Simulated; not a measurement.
{"formula": "CrNi", "space_group": "P4/mmm", "property": "magnetic moments under pressure", "method": {"name": "r²SCAN, from cells of slightly less and more volume with the shape and atoms relaxed, at 0 K", "program": "dft", "known_error": "In our tests of r²SCAN on three strongly magnetic metals, the net moment's fall with pressure was within 12% of the measured one in two of them, but three times too small in YFe₂, and in 29 crystals whose d ln m/d ln V was 1 or more, another meta-GGA found no magnetic order in half, and typically differed by a factor of two in the rest."}, "notes": ["r²SCAN can give V, Cr or Mn moments that are too large, or that the real metal lacks, and may then make it far too soft. In one test, on ten metals in which a third or more of the atoms were of those elements and had at least 1 μB, three bulk moduli were 24 to 43% below the measured ones, and the rest within 18%.", "The remaining notes are on the crystal's structure and ground state.", "r²SCAN puts the magnetic metals Cr, Fe and Co too low in energy beside many of their compounds, so one that has been made can seem unstable, most of all where that element is among its competing phases.", "r²SCAN can give a metal moments that are too large, or that the real one lacks, and can choose the wrong order.", "r²SCAN's large moments on Cr made several metals' volumes over 5% too large in our tests."], "structure": {"cell": {"a": 2.515, "c": 3.683}, "sites": [["Cr", "1a", 0, 0, 0], ["Ni", "1d", 0.5, 0.5, 0.5]], "relaxed_in": "r²SCAN", "starting_structure": "a calculated one from the Open Quantum Materials Database"}, "values": {"log_moment_slope_with_log_volume": 1.56, "hydrostatic_bulk_modulus_GPa": 157}, "ground_state": {"method": "r²SCAN", "program": "dft", "energy_above_hull_meV_per_atom": 3, "magnetic_order": "ferrimagnetic"}, "notes_on_the_results": {"notes": ["With 2% less and more volume (steps of 0.02 in ln V), and the shape and atoms relaxed, in the same magnetic order, the pressure changes by +3.30 and −2.97 GPa, which is a bulk modulus of 157 GPa. Each 1% of volume changes a by 0.40% and c by 0.20%.", "The integral of the spin density's size, which is 1.59 μB per atom, changes by −3.12% when squeezed and by +3.11% when stretched, so d ln m/d ln V is 1.56. The net moment changes by −0.013 and +0.015 μB per formula unit."]}, "run_times": {"this_property": ["r²SCAN relaxation in a fixed cell, 5 runs (4 atoms, 4,394 k-points, spin-polarised, 1 step): 11 to 15 s each on 16 vCPUs (AMD EPYC), summing to 66 s."]}}